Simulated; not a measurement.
{"step": "BF3* → BF2* + F*", "face": "Mo(110)", "about": "Part of a network of reactions for the thermal atomic layer deposition of Mo on itself. The slab was cut from the crystal at rev-vdW-DF2's lattice (a = 3.149 Å), and is 6.7 Å thick, with its lowest 50% of atoms held. In rev-vdW-DF2's tests of this slab with Cl, CO and an adatom, a finer k-mesh than the energies' moved an energy of adsorption by up to 0.03 eV (1.5%), a wider cell (where the site was the same) by 0.02 eV (0.8%), and more held layers by 0.02 eV (0.9%), where the percentages are of those energies' mean size. ", "method": "Plane-wave PAW DFT in our DFT code. rev-vdW-DF2 made the structures and vibrations, from starts that learned potentials proposed, and r²SCAN+rVV10, optB88-vdW and RPBE are single points on those structures. optB88-vdW is close kin to rev-vdW-DF2, so their agreement shows little, and RPBE has no dispersion, so it binds large fragments too weakly. A star marks what is adsorbed. Each fragment is alone in its cell on a clean face, where a film that grows is crowded and rough. Energies are electronic, with no zero-point energy unless they say so. The slab is Mo64, with its lowest 32 atoms held, in a cell of 1.12 nm² by 22.5 Å, with a dipole correction. Its k-mesh is 2×2 shifted for structures and 3×3 for energies, which are extrapolated from a Gaussian smearing of 0.2 eV. Each energy had a search for lower electronic states. rev-vdW-DF2's also tested for a magnet, and the other methods have spin only where it found one. Wavenumbers are with the slab held still, so by the reduced mass the stretch of a bond to one of its atoms is too low, by up to about half where that atom is much the lighter. Reactants and products are each at their lowest found, and apart, from runs that aren't among those timed here. Free molecules and solids were relaxed in rev-vdW-DF2 too, in cells and meshes of their own, and each method has one cutoff for them and the slab. Atoms count as bonded within 1.22 times the sum of their covalent radii plus 0.1 Å, and hollows of different stacking aren't told apart.", "search": "The learned potential PET-MAD began 18 scans and 40 guesses with the bonds half made, and refined the lowest, which it also tried at 24 other places. Another learned potential climbed from 32 copies of the lowest tops. DFT tried 2 of the lowest paths, and a lower one may exist. Moves between sites and conformers are taken to be faster than the step. One calculator jumped between all these structures, which is the likely cause of any warning on its trajectory's energy.", "known_errors": ["Against 15 barriers of small molecules on Ru, Rh, Ir and NiAl, derived from measurements (three are those of functionals that match molecular beams, one of them RPBE), the mean absolute error was 0.41 eV (46% of the mean size) in rev-vdW-DF2, 0.50 (55%) in r²SCAN+rVV10, 0.35 (39%) in optB88-vdW and 0.16 (18%) in RPBE. On average rev-vdW-DF2 put the 7 from the gas 0.56 eV (77%) too low, the 5 splittings on the surface 0.29 eV (31%) too low and the 3 recombinations 0.28 eV (22%) too high. In rev-vdW-DF2, 29 differences between them of over 0.2 eV (0.87 on average) were 58% off, and 86% had the right sign. So rev-vdW-DF2 missed our pass mark (0.2 eV and 25%, with differences under 50% off and 85% right in sign). RPBE met it. Trends between faces are barely tested. No measured case had a halogen, a precursor or a large ligand, or was on Mo or a silicide.", "A random 162 steps were searched again on PET-MAD alone, about three times as hard and from another seed. In rev-vdW-DF2 its top was over 0.1 eV lower (about 14% of a typical barrier) in 24, and that much higher in 11. Only 10 of the lower ones were converged saddles that lead to the products, and those were at most 0.5 eV lower.", "As a test of the program alone, VASP made r²SCAN+rVV10 single points on the same structures for 1099 steps of smaller fragments without spin. Its barriers differed from our DFT code's by a mean 0.004 eV (0.6% of their mean size), and by at most 0.03."], "outcome": "The top is a saddle that was converged on DFT's forces, with a negative curvature along its mode. DFT relaxations from its two sides gave the structures before and after it. Those could stop at 0.05 eV/Å, so either may be a shelf and no true minimum.", "top_above_the_reactants_eV": {"rev-vdW-DF2": 0.37, "r²SCAN+rVV10": 0.39, "optB88-vdW": 0.35, "RPBE": 0.4, "range": "0.05 eV, 13% of their mean size (0.04 eV without RPBE)"}, "top_above_the_free_molecule_eV": {"rev-vdW-DF2": -0.27, "r²SCAN+rVV10": -0.5, "optB88-vdW": -0.31, "RPBE": 0.45, "range": "0.95 eV, 248% of their mean size (0.23 eV without RPBE)", "signs": "differ, but only by RPBE's"}, "reaction_energy_eV": {"rev-vdW-DF2": 0.1, "r²SCAN+rVV10": 0.11, "optB88-vdW": 0.06, "RPBE": 0.06, "range": "0.05 eV, of values near zero (0.05 eV without RPBE)", "signs": "agree"}, "rates": {"about": "By transition-state theory, at kT/h over the highest in free energy of the top and the two sides, with no tunnelling, diffusion or count of equivalent paths. Where two fragments meet, a constant is per site, and is to be multiplied by both coverages. The adsorbate's atoms vibrate harmonically on a rigid slab, with imaginary modes and those under 50 cm⁻¹ raised to that, which understates the entropy of what is loosely bound.", "°C": [200, 300, 400], "forward": {"rev-vdW-DF2_zero_point_change_to_the_top_eV": -0.04, "rev-vdW-DF2_prefactor_over_the_top_at_300_°C_per_s": "6.9e+12", "log10_rate_constant_per_s": {"rev-vdW-DF2": [9.2, 9.9, 10.3], "r²SCAN+rVV10": [9.0, 9.7, 10.2], "optB88-vdW": [9.4, 10.1, 10.5], "RPBE": [8.9, 9.7, 10.2], "range": [0.5, 0.4, 0.3], "range_without_RPBE": [0.4, 0.4, 0.3]}}, "backward": {"rev-vdW-DF2_zero_point_change_to_the_top_eV": 0.0, "rev-vdW-DF2_prefactor_over_the_top_at_300_°C_per_s": "8.1e+11", "log10_rate_constant_per_s": {"rev-vdW-DF2": [9.0, 9.5, 9.8], "r²SCAN+rVV10": [8.9, 9.4, 9.8], "optB88-vdW": [8.8, 9.4, 9.7], "RPBE": [8.3, 8.9, 9.4], "range": [0.7, 0.6, 0.4], "range_without_RPBE": [0.2, 0.1, 0.1]}}, "from_the_gas": {"about": "Of an ideal gas that is trapped at every collision, and then either leaves or takes this step, on 15 sites a nm².", "collisions_per_site_and_s_at_10_Pa": [9800.0, 8900.0, 8200.0], "log10_chance_per_collision": {"rev-vdW-DF2": [-0.6, -1.0, -1.2], "r²SCAN+rVV10": [0.0, 0.0, -0.1], "optB88-vdW": [-0.4, -0.7, -0.9], "RPBE": [-8.2, -7.3, -6.6], "range": [8.2, 7.3, 6.5], "range_without_RPBE": [0.6, 1.0, 1.1]}}}, "in_rev-vdW-DF2": {"apart": {"BF3*": "F to 1 Mo (×3); B to 3 Mo", "F*": "F to 3 Mo", "BF2*": "F to 1 Mo; B to 2 Mo"}, "along_the_path": {"before": {"eV_against_the_top_on_the_structures_mesh": -0.33, "parting_B2–F4_Å": 1.42, "bonded": "F to 1 Mo (×3); B to 3 Mo"}, "top": {"eV_against_the_top_on_the_structures_mesh": 0.0, "parting_B2–F4_Å": 1.83, "bonded": "B to 3 Mo; F to 1 Mo; F to 2 Mo"}, "after": {"eV_against_the_top_on_the_structures_mesh": -0.33, "parting_B2–F4_Å": 3.32, "bonded": "B to 2 Mo; F to 1 Mo; F to 3 Mo"}}, "at_the_top": {"bonds_to_the_slab_Å": {"B2–Mo(s)": [2.48, 2.6, 2.66], "F3–Mo(s)": [2.31], "F4–Mo(s)": [2.19, 2.35]}, "own_bonds_Å": {"F1–B2": 1.34, "B2–F3": 1.42, "B2–F4": 1.83}, "bader_charge_e": -1.02, "bader_charges_e": {"F1": -0.84, "B2": 1.4, "F3": -0.84, "F4": -0.74}, "work_function_eV": {"clean": 4.84, "with_it": 5.14}, "d_band_centre_of_the_bonded_atoms_when_clean_eV": -0.21, "largest_move_of_a_slab_atom_Å": 0.09, "wavenumbers_cm-1": "261i 84 102 110 155 218 283 310 434 532 874 1195", "structure_Å": "F1 0.00 0.00 3.08; B2 0.12 -0.78 2.00; F3 -0.10 -2.15 2.30; F4 1.93 -0.96 1.83; Mo(s) 1.59 0.27 0.05; Mo(s) -0.25 -2.41 0.01; Mo(s) -1.05 0.20 0.06; Mo(s) 2.61 -2.36 0.05"}}, "notes": ["No barrier was sought between the gas and its adsorbed state."], "run_times": ["a search for a fragment's poses with the learned potential PET-MAD (68 atoms): 255 s on 16 vCPUs (Intel Xeon).", "a search for a step's saddles with the learned potential PET-MAD (68 atoms): 481 s on 16 vCPUs (AMD EPYC).", "rev-vdW-DF2 search for a saddle and its ends in our DFT code, with the learned potential PET-MAD choosing the steps (68 atoms): 684 s on 16 vCPUs (Intel Xeon).", "rev-vdW-DF2 relaxation of a slab in our DFT code (64 atoms): 29 s on 16 vCPUs (AMD EPYC).", "rev-vdW-DF2 single point on a slab in our DFT code, with a search for lower electronic states, 3 runs (64 to 68 atoms): 19 to 248 s each on 16 vCPUs (AMD EPYC).", "r²SCAN+rVV10 single point on a slab in our DFT code, with a search for lower electronic states, 2 runs (64 to 68 atoms): 123 to 134 s each on 16 vCPUs (AMD EPYC).", "optB88-vdW single point on a slab in our DFT code, with a search for lower electronic states, 2 runs (64 to 68 atoms): 37 to 48 s each on 16 vCPUs (AMD EPYC).", "RPBE single point on a slab in our DFT code, with a search for lower electronic states, 2 runs (64 to 68 atoms): 32 to 48 s each on 16 vCPUs (AMD EPYC).", "searches for saddles and their ends with a learned potential, and not DFT (68 atoms): 11 s on one shared H100.", "rev-vdW-DF2 force constants of an adsorbate by finite differences in our DFT code (68 atoms): 247 s on 16 vCPUs (AMD EPYC)."]}